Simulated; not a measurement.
{"formula": "Na6VI8", "space_group": "Fm-3m", "property": "altermagnetism and spin splitting", "method": {"name": "r²SCAN+U+rVV10 (U = 1 eV on V)", "program": "dft", "known_error": "Its classing of a given order agreed with a second analysis for all 137 antiferromagnets in our tests, so it is as sure as the calculated order and structure."}, "notes": ["These values belong to the calculated collinear order, which may well not be the real one, and another order would have others.", "The values leave out spin–orbit coupling.", "The remaining notes are on the crystal's structure and ground state.", "In our tests on five chlorides and bromides, the gap in r²SCAN with a U was up to 1.5 eV too narrow.", "r²SCAN+U+rVV10 can choose the wrong magnetic order, or give one to a crystal that really has none."], "caution": "The crystal's structure or ground state is in some doubt; see the notes after the results.", "values": {"is_altermagnet": false, "largest_spin_moment_within_a_sphere_μB": 2.73}, "structure": {"cell": {"a": 12.659}, "sites": [["Na", "24d", 0, 0.25, 0.25], ["V", "4a", 0, 0, 0], ["I", "8c", 0.25, 0.25, 0.25], ["I", "24e", 0.2308, 0, 0]], "relaxed_in": "r²SCAN+U+rVV10 (U = 1 eV on V)", "starting_structure": "a calculated one, made by putting other elements into a structure from the Materials Project or the Crystallography Open Database and relaxing it with the learned potential PET-OMat"}, "ground_state": {"method": "r²SCAN+U+rVV10", "program": "dft", "energy_above_hull_meV_per_atom": 15, "magnetic_order": "antiferromagnetic", "kind_of_order_is_decided_in_this_method": false}, "notes_on_the_results": {"notes": ["In the calculated order, spins are opposed in 2/3 of the V–V pairs at 8.95 Å and in none at 12.66 Å. The real crystal's pattern can be another.", "It isn't an altermagnet, since a translation takes one spin's atoms to the other's, which makes the two spins' bands the same at every k-point. None of the orders that were searched is one.", "The remaining notes are on the crystal's structure and ground state.", "The magnetic order is undecided, since the lowest states are too close to rank with confidence. The spins lie 9.0 Å or more apart and hardly couple, so they would be paramagnetic at all but the lowest temperatures.", "The gap depends on the order: in r²SCAN+U+rVV10 and on the same k-points, another state, with a net moment of 3.0 μB per formula unit, has a gap that is 0.08 eV narrower."]}}